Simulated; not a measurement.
{"formula": "BAsSe4", "space_group": "I-4", "property": "refractive index and optical absorption", "method": {"name": "r²SCAN+rVV10 by independent particles, moved to HSE06's gap, without excitons, local fields, phonons or spin–orbit coupling", "program": "dft", "known_error": "In our tests on 54 crystals with direct gaps over 1.2 eV, it missed the refractive index measured below the gap by 3% on average, while Abbe numbers were about a quarter too high, and absorption near the edge was often only half the measured."}, "notes": ["The onsets share the error of HSE06's gap. In our tests on 150 semiconductors to which it gave 1 to 4 eV, HSE06 missed the measured gap by 0.3 eV on average, and was up to about 1 eV too narrow in ionic ones.", "Coordinates of k are in the reciprocal axes of the conventional cell."], "caution": "Some of these results are doubtful; see the notes after them.", "values": {"refractive_index_at_long_wavelengths": 2.9, "electronic_permittivity": 8.42, "refractive_index_at_589_nm": 3.57, "refractive_index_at_589_nm_by_polarisation": {"across c": 3.58, "along c": 3.54}, "birefringence_at_long_wavelengths": 0.114, "birefringence_at_589_nm": 0.032, "abbe_number": null, "onset_of_direct_absorption_at_1_per_μm_eV": 2.01, "onset_above_band_gap_eV": 0.92, "onset_of_direct_absorption_at_10_per_μm_eV": 2.33, "direct_absorption_at_589_nm_per_μm": 2.1, "efficiency_of_an_ideal_solar_cell_0.5_μm_thick_by_direct_absorption_percent": 11.3}, "structure": {"cell": {"a": 5.698, "c": 8.806}, "sites": [["B", "2a", 0, 0, 0], ["As", "2c", 0, 0.5, 0.25], ["Se", "8g", 0.2236, 0.2208, 0.113]], "relaxed_in": "r²SCAN+rVV10", "starting_structure": "a calculated one from the Open Quantum Materials Database"}, "ground_state": {"method": "r²SCAN+rVV10", "program": "dft", "energy_above_hull_meV_per_atom": 69, "magnetic_order": "none"}, "notes_on_the_results": {"notes": ["Every transition is moved up by 0.62 eV, which makes the least direct gap 1.82 eV, as in HSE06. The band gap in HSE06 is 1.10 eV, and without phonons nothing is absorbed between the two.", "The transition across r²SCAN+rVV10's least direct gap, at the zone-boundary point k = (0, 0, 1), is weak: its Kane energy 2|p|²/m is 0.18 eV, as a mean over polarisations (0.27 across c and 0.00 along c). That is summed over the 2 transitions within about 0.03 eV of the lowest. The first transition at that point whose mean Kane energy is 1 eV or more lies 2.14 eV higher.", "The polarisations' onsets lie close together: their spread, from where one reaches 1 per μm to where all do, is 0.01 eV.", "Up to 9 eV, the mean ε₂, smoothed by 0.1 eV, has peaks of 8.2 at 3.1 eV, 15 at 4.7 eV and 9.6 at 6.9 eV.", "Light of 589 nm lies above the direct gap, so the index there is the real part of a complex one, which we haven't tested and which can change fast with the wavelength. The mean index rises by 0.3588 from 656 to 486 nm, for an Abbe number of 7.2, which doesn't count, since the crystal absorbs at or near those wavelengths.", "Sunlight (AM1.5G) offers 44.3 mA/cm² above the band gap of 1.10 eV, of which a film 500 nm thick on a mirror, with no reflection at its front, absorbs 15.8 by direct transitions. With only the radiative loss of a perfect absorber with that gap, a film's efficiency would be 11.3%. With so indirect a gap a real film also absorbs with a phonon's help, as silicon does, and could be far more efficient.", "The remaining notes are on the crystal's structure and ground state.", "At its size, the gap in r²SCAN+rVV10 is typically 20 to 40% too narrow, by our tests, and can be under half the real one."]}, "run_times": {"this_property": ["HSE06 single point with band energies (6 atoms, 5×5×5 k-mesh, bands at 4 k-points): 22 s on 16 vCPUs (AMD EPYC).", "r²SCAN+rVV10 single point with independent-particle optics (6 atoms, 6×6×6 k-mesh, 68 bands, k·p interpolation between the k-points): 27 s on 4 vCPUs (AMD EPYC).", "r²SCAN+rVV10 single point with independent-particle optics (6 atoms, 6×6×6 k-mesh, 1 k-point for the optics, 10 empty bands): 23 s on 4 vCPUs (AMD EPYC).", "Together these used 9.2 vCPU-minutes."]}}